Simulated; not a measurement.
{"formula": "Rb5PuO6", "space_group": "C2/m", "property": "effective masses", "method": {"name": "r²SCAN without spin–orbit coupling or phonons, as the bare bands' conductivity masses, averaged over each edge's carriers at 300 K", "program": "The DFT code and BoltzTraP2 26.3.1"}, "notes": ["A carrier's mass is the harmonic mean over directions.", "The distance to the next band is the least at one k-point, among the states within 0.1 eV of the edge.", "A density-of-states mass is that of one band with both spins which would hold as many carriers.", "The moments are held in their order, which a real crystal may have lost at 300 K. Another order, even of nearly the same energy, can halve or double a heavy mass.", "Values are capped at 50 mₑ. A heavier mass is only rough, and the interpolation's noise can make it far too light.", "In reality an actinide's 5f bands are much changed by spin–orbit coupling and by correlation, which are left out, so the figures for any edge that is made of them are only a rough guide.", "Coordinates of k are in the reciprocal axes of the conventional cell.", "The remaining notes are on the crystal's structure and ground state.", "A partly filled 5f shell has several states in r²SCAN, and a calculation can end in one that is up to 0.1 eV per atom above the lowest, with another gap and another ranking of the magnetic orders.", "r²SCAN puts the filled 5f levels of plutonium too high and the empty ones too low, so the real gap may be much wider than r²SCAN's, as it was by 1.5 to 2 eV in our tests of three dioxides.", "With spin–orbit coupling a gap in r²SCAN is usually too narrow, so it needn't be nearer the real one than the gap without.", "r²SCAN can choose the wrong magnetic order, or give one to a crystal that really has none."], "caution": "Some of these results are doubtful; see the notes after them.", "structure": {"cell": {"a": 6.796, "b": 11.622, "c": 6.585, "beta": 110.39}, "sites": [["Rb", "2a", 0, 0, 0], ["Rb", "4g", 0, 0.3311, 0], ["Rb", "4h", 0, 0.1658, 0.5], ["Pu", "2d", 0, 0.5, 0.5], ["O", "4i", 0.3222, 0, 0.6897], ["O", "8j", 0.1856, 0.3772, 0.6917]], "relaxed_in": "r²SCAN", "starting_structure": "a calculated one from the Alexandria database"}, "values": {"electron_mass_mₑ": 30, "electron_masses_by_direction_mₑ": {"at 8° from [10−1]": 20, "at 6° from [101]": 30, "along b": "over 50"}, "electron_density_of_states_mass_mₑ": 16, "effective_density_of_conduction_states_at_300_K_per_cm3": 1.6e+21, "conduction_bottom_at": "zone-boundary point k = (0, 1, 0)", "distance_to_the_next_conduction_band_of_its_spin_eV": 0.0, "distance_to_the_conduction_bottom_of_the_other_spin_eV": 0.17, "hole_mass_mₑ": 5.0, "hole_masses_by_direction_mₑ": {"at 3° from [101]": 3.9, "along b": 5.0, "at 5° from [10−1]": 7.4}, "hole_density_of_states_mass_mₑ": 6.9, "effective_density_of_valence_states_at_300_K_per_cm3": 4.5e+20, "valence_top_at": "zone-boundary point k = (0.5, 0.5, −0.5)", "distance_to_the_next_valence_band_of_its_spin_eV": 0.0, "distance_to_the_valence_top_of_the_other_spin_eV": 0.04}, "ground_state": {"method": "r²SCAN", "program": "dft", "energy_above_hull_meV_per_atom": 0, "magnetic_order": "ferromagnetic", "kind_of_order_is_decided_in_this_method": false}, "notes_on_the_results": {"notes": ["Electrons, whose edge lies at the zone-boundary point k = (0, 1, 0): 19.9 mₑ at 8° from [10−1], 29.7 at 6° from [101] and 58 along b, with a harmonic mean of 29.7. Their density-of-states mass, that of one band with both spins which would hold as many carriers as all their valleys do, is 16.0 mₑ. At the edge's own wavevector, the next band of its spin lies 0.10 eV higher. Among the states within 0.1 eV of the edge, that vertical distance falls to zero. The other spin's edge lies about 0.17 eV higher.", "The remaining notes are on the crystal's structure and ground state.", "The ground state's moments on plutonium are the spins alone, without the orbital moments that spin–orbit coupling brings. The real moments on plutonium, and their order, may be quite different, or they may vanish.", "The magnetic order is undecided, since the lowest states are too close to rank with confidence."], "on_the_method": {"known_error": "We have no test on magnets or on bands as narrow as its electrons' and holes', whose masses depend strongly on the functional, and whose real carriers often hop as small polarons."}}, "run_times": {"this_property": ["r²SCAN single point with band energies, 5 runs (12 atoms, 192 k-points, spin-polarised): from 27 s (bands at 76 k-points) to 66 s (bands at 320 k-points) on 16 vCPUs, summing to 4.2 min.", "BoltzTraP2, band interpolation and Boltzmann transport (12 atoms, 21 bands, 340 irreducible k-points): 15 s on 4 vCPUs (AMD EPYC).", "Together these used 69 vCPU-minutes."]}}